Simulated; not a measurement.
{"formula": "AgVO3", "space_group": "C2/m", "property": "relaxed structure and formation energy", "method": {"name": "r²SCAN", "program": "dft", "known_error": "On oxides and halides in our tests, it missed measured formation enthalpies by 0.07 eV per atom and volumes by 1% on average. Its competing phases and elements may have used any of our builds. Put on one zero, their energies agreed within 0.13 meV per atom in nine of ten, but about one magnetic run in fifty ended in another state."}, "notes": ["The hull is built from a list of measured and predicted phases of these elements, in the same method. Most of those were relaxed by a learned potential and then loosely by DFT, which in a few left the potential's cell as it was.", "In our tests the cohesive energies of 22 transition metals missed by 0.4 eV per atom on average, and a compound carries its elements' errors in proportion.", "A label such as V1 counts that element's sites, in the structure's order.", "The formation energy is relative to fcc Ag, bcc V and O₂ molecules.", "r²SCAN puts Cu's and Ag's filled d levels too high, so such a compound's gap is typically 0.8 to 1.5 eV too narrow, and can close."], "structure": {"cell": {"a": 12.654, "b": 6.539, "c": 6.305, "beta": 94.39}, "sites": [["Ag", "8j", 0.1044, 0.2495, 0.1179], ["V", "4i", 0.1194, 0, 0.5847], ["V", "4i", 0.3452, 0, 0.3496], ["O", "4i", 0.0073, 0, 0.7161], ["O", "4i", 0.2095, 0, 0.3023], ["O", "4i", 0.2159, 0, 0.7692], ["O", "4i", 0.4033, 0, 0.1176], ["O", "8j", 0.1167, 0.2829, 0.5087]], "relaxed_in": "r²SCAN", "before_relaxation": {"source": "a calculated one from the Open Quantum Materials Database", "space_group": "C2/m", "cell": {"a": 12.524, "b": 6.593, "c": 6.211, "beta": 93.35}, "sites": [["Ag", "8j", 0.1158, 0.2448, 0.101], ["V", "4i", 0.1171, 0, 0.5751], ["V", "4i", 0.3488, 0, 0.3557], ["O", "4i", 0.0031, 0, 0.7179], ["O", "4i", 0.2108, 0, 0.2923], ["O", "4i", 0.2158, 0, 0.7667], ["O", "4i", 0.4132, 0, 0.1208], ["O", "8j", 0.1151, 0.2821, 0.4987]]}}, "values": {"formation_energy_eV_per_atom": -1.835, "energy_above_hull_meV_per_atom": 19, "cohesive_energy_eV_per_atom": 5.05, "band_gap_eV": 2.16, "gap_is_direct": false, "least_direct_gap_eV": 2.21, "density_g_per_cm3": 5.28, "volume_Å3_per_atom": 13.0, "magnetic_order": "none", "dimensions_of_bonding": 3, "is_polar": false, "nearest_neighbours_Å": {"V–O": 1.62, "Ag–O": 2.21}, "neighbours": {"Ag": "5 O (4 at 2.21 to 2.47 and 1 at 2.85 Å) and 1 Ag at 2.93 Å [1 more O at 3.03 Å]", "V1": "6 O (2 at 1.62 to 1.70, 2 at 1.91 and 2 at 2.19 to 2.39 Å, the nearest two 105° apart) [VO₆ octahedron, uneven bonds, angles 73 to 105°]", "V2": "4 O (1 at 1.69, 1 at 1.72 and 2 at 1.73 Å) [VO₄ tetrahedron]", "O1 and O2": "2 V (1 at 1.70 to 1.72 and 1 at 2.19 to 2.39 Å) and 2 Ag at 2.35 to 2.45 Å", "O3": "1 V at 1.62 Å and 2 Ag at 2.85 Å", "O4": "1 V at 1.69 Å and 2 Ag at 2.21 Å", "O5": "2 V at 1.73 and 1.91 Å (132° apart) and 1 Ag at 2.47 Å"}, "shortest_distances_of_other_pairs_Å": {"V–V": 3.13, "Ag–V": 3.36}, "lowest_mixture_of_other_formulas": [{"formula": "AgV3O8", "space_group": "P2_1/m", "share_of_atoms": 0.6, "formation_energy_eV_per_atom": -2.23, "structure_is_from": "the Materials Project"}, {"formula": "Ag3VO4", "space_group": "C2/c", "share_of_atoms": 0.4, "formation_energy_eV_per_atom": -1.264, "structure_is_from": "the Materials Project"}], "energy_above_that_mixture_meV_per_atom": 8}, "measured": ["Measured on AgVO3 (orthorhombic): density 5200 kg/m³.", "Measured on VAgO3 (C2/c): volume 14.08 Å³/atom (diffraction)."], "notes_on_the_results": {"notes": ["DFT reaches this structure both by itself and after a learned potential has taken the relaxation's first steps. No distortion of lower symmetry was looked for, except any that an order of spins or orbitals brings, so the crystal may be unstable against one.", "Through its 5 O, Ag shares a face with 1 V, edges with 2 Ag, and corners with 5 V. Through its 6 O, V1 shares faces with 2 Ag, an edge with 1 V, and corners with 4 Ag and 3 V (V–O–V 116 to 132°). Through its 4 O, V2 shares corners with 6 Ag and 3 V (V–O–V 116 to 132°).", "The crystal lies 19 meV per atom above another structure of this formula, one from the Materials Project in space group Cm. That structure has a formation energy of −1.854 eV per atom and 12.5 Å³ per atom, and is listed with 20 atoms in its primitive cell. On its own mesh of k-points, that structure's gap is 1.8 eV in r²SCAN. The Materials Project or the COD lists a sample in that space group.", "No moments survive from a start with parallel spins.", "The band gap is indirect, from a point near k = (1, 0.22, −0.5) to the zone-boundary point k = (1, 0, 0). The least direct gap lies at the zone-boundary point k = (1, 0, −0.5). Here k is in the reciprocal axes of the conventional cell."]}, "run_times": {"relaxation_and_ground_state": ["The learned potential PET-OMat, first guess at the structure, which DFT may not use (20 atoms): 9 s on 4 vCPUs (AMD EPYC).", "r²SCAN single point, 2 runs (20 atoms, spin-polarised): 36 s (36 k-points) and 41 s (48 k-points) on 4 vCPUs (Intel Xeon).", "r²SCAN single point (20 atoms, 144 k-points): 14 s on 16 vCPUs (Intel Xeon).", "r²SCAN relaxation, 3 runs (20 atoms): from 11 s (48 k-points, 2 steps) to 14 s (36 k-points, 11 steps) on 16 vCPUs (Intel Xeon), summing to 38 s.", "r²SCAN single point with band energies, 2 runs (20 atoms, 48 k-points): 14 s (bands at 48 k-points) and 15 s (bands at 105 k-points) on 16 vCPUs (Intel Xeon).", "r²SCAN single point with band energies, 2 runs (20 atoms, 48 k-points, bands at 10 k-points): 20 to 22 s each on 4 vCPUs (Intel Xeon).", "Together these used 30 vCPU-minutes."]}}